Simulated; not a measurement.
{"formula": "Ge2V2O7", "space_group": "C2/c", "property": "lattice thermal conductivity", "of": {"temperature_K": 300}, "method": {"name": "the phonons' Boltzmann equation with three-phonon, four-phonon and isotope scattering but none by spins, and wave-like tunnelling between branches, on forces from r²SCAN+U", "program": "The DFT code, phono3py 4.13 and FourPhonon 1.3, with our own scripts for the force constants", "known_error": "In our test of r²SCAN near 300 K on 44 crystals that are bonded in three dimensions, it lay typically 13% above single crystals' measured values and 50% above polycrystals', and one in ten was off by a factor of 2. None of those was a metal or a magnet, or held hydrogen."}, "notes": ["The crystal is taken as perfectly ordered, and any mixing of its elements on one kind of site, as in a solid solution, would usually lower the conductivity, and greatly if their masses differ widely.", "The conductivity is a mean over directions, for the perfect lattice as it is at 0 K, whether or not that survives to this temperature.", "The force constants were fitted to the forces in 70 randomly displaced supercells, with Born charges found by perturbation theory with PBEsol+U, on the crystal as relaxed in that, with a U of 2.4 eV on V.", "The forces are those of the antiferromagnetic state that was calculated, at 0 K. Heat that the spins carry is left out, and so is their scattering of phonons. That scattering would lower the lattice's part, above all where the spins are disordered. In our test at 300 K, MnF₂, MnO and MnTe, and NiO and Fe₂O₃ with a U, came out at 0.7 to 1.4 times their measured conductivities, but Cr₂O₃ at 3.4 times.", "The strongest bonds set the cubic forces' share, which says little of a loosely held atom.", "The carriers' medians are weighted by the heat that each mode carries, and that of the free path needn't be the product of the other two. These medians follow whichever modes still carry the heat, so more scattering can raise them.", "Branches are counted from the lowest at each wavevector.", "The phonons' mesh has 250 wavevectors, and a listed mode's share of the heat is that of all its equivalent wavevectors together. The modes nearest Γ also stand for the longer waves that the mesh misses, so their shares, and those of the lowest frequencies, depend on the mesh. The four-phonon rates are sampled at random, so the lifetime and share of a mode that is scattered mostly that way can be far off.", "Tunnelling between branches is in the conductivity, and is left out of the shares of the heat and of the medians.", "The grains' walls are taken to scatter every phonon. The values by axis within one grain have the bulk crystal's tunnelling.", "An element's sites are numbered in the order in which the structure lists them.", "The heat capacity and the diffusivity too are the vibrations' alone.", "Wavevectors q are in the reciprocal axes of the conventional cell.", "The remaining notes are on the crystal's structure and ground state.", "In our tests on oxides, the gap in r²SCAN with a U missed measured ones by 0.5 eV on average, and was about as often too wide as too narrow.", "r²SCAN+U can choose the wrong magnetic order, or give one to a crystal that really has none."], "structure": {"cell": {"a": 7.238, "b": 8.256, "c": 9.985, "beta": 110.05}, "sites": [["Ge", "8f", 0.1966, -0.0024, 0.2058], ["V", "8f", 0.0529, 0.3268, 0.9795], ["O", "4e", 0, 0.0752, 0.25], ["O", "8f", 0.099, 0.4776, 0.1354], ["O", "8f", 0.1482, 0.1833, 0.6152], ["O", "8f", 0.245, 0.1518, 0.099]], "relaxed_in": "r²SCAN+U (U = 1 eV on V)", "starting_structure": "a calculated one from the Materials Project"}, "values": {"conductivity_W_per_m_K": 5.7, "conductivity_by_axis_W_per_m_K": {"a": 5.1, "b": 5.8, "c": 6.1}, "isotopically_pure_conductivity_W_per_m_K": 5.7, "conductivity_in_100_nm_grains_W_per_m_K": 3.6, "conductivity_by_axis_within_one_100_nm_grain_W_per_m_K": {"a": 3.4, "b": 3.7, "c": 3.8}, "frequency_below_which_heat_is_carried_in_100_nm_grains_cm-1": {"50%": 69, "90%": 254}, "percent_of_heat_by_the_lowest_three_branches_in_100_nm_grains": 57, "lattice_thermal_diffusivity_mm2_per_s": 2.5, "isochoric_heat_capacity_MJ_per_m3_K": 2.33, "heat_carriers": {"median_free_path_nm": 60, "median_speed_km_per_s": 2.9, "median_lifetime_ps": 18, "percent_of_heat_capacity_that_carries_half_the_heat": 0.54}, "frequency_below_which_heat_is_carried_cm-1": {"50%": 49, "90%": 195}, "percent_of_heat_by_frequency_cm-1": {"0 to 50": 50, "50 to 100": 27, "100 to 150": 8, "150 to 200": 5, "200 to 250": 3, "250 to 300": 2, "over 300": 4}, "percent_of_heat_by_branch": {"1": 31, "2": 30, "3": 11, "4": 3, "5": 1, "6": 1, "7 to 66": 22}, "modes_that_carry_the_most_heat": [{"branch": 1, "at": "q = (0, 0, 1/5)", "equivalent_wavevectors": 2, "frequency_cm-1": 23, "speed_km_per_s": 3.3, "lifetime_ps": 120, "percent_of_heat": 4.5}, {"branch": 1, "at": "q = (0, 1/5, 0)", "equivalent_wavevectors": 2, "frequency_cm-1": 25, "speed_km_per_s": 3.1, "lifetime_ps": 99, "percent_of_heat": 4.1}, {"branch": 2, "at": "q = (0, 1/5, 0)", "equivalent_wavevectors": 2, "frequency_cm-1": 33, "speed_km_per_s": 4.0, "lifetime_ps": 58, "percent_of_heat": 3.7}, {"branch": 3, "at": "q = (0, 0, 1/5)", "equivalent_wavevectors": 2, "frequency_cm-1": 48, "speed_km_per_s": 6.6, "lifetime_ps": 24, "percent_of_heat": 3.5}, {"branch": 2, "at": "q = (0, 1/5, 1/5)", "equivalent_wavevectors": 4, "frequency_cm-1": 36, "speed_km_per_s": 3.3, "lifetime_ps": 47, "percent_of_heat": 3.4}, {"branch": 1, "at": "q = (1/5, 0, −1/5)", "equivalent_wavevectors": 2, "frequency_cm-1": 26, "speed_km_per_s": 3.2, "lifetime_ps": 65, "percent_of_heat": 3.0}, {"branch": 2, "at": "q = (1/5, 0, −1/5)", "equivalent_wavevectors": 2, "frequency_cm-1": 31, "speed_km_per_s": 3.1, "lifetime_ps": 63, "percent_of_heat": 2.8}, {"branch": 2, "at": "q = (0, 0, 1/5)", "equivalent_wavevectors": 2, "frequency_cm-1": 26, "speed_km_per_s": 3.6, "lifetime_ps": 66, "percent_of_heat": 2.8}], "heat_capacity_weighted_anharmonic_linewidth_percent_of_frequency": 2.1, "cubic_forces_at_classical_thermal_displacements_percent_of_harmonic": 16, "four_phonon_percent_of_heat_carrying_phonons_scattering": 21, "tunnelling_percent_of_conductivity": 9}, "ground_state": {"method": "r²SCAN+U", "program": "dft", "energy_above_hull_meV_per_atom": 58, "magnetic_order": "antiferromagnetic"}, "notes_on_the_results": {"notes": ["The conductivity would be 29% higher without four-phonon scattering, and unchanged in the relaxation-time approximation.", "Our own correction for the longest sound waves, which phono3py's mesh samples poorly, gives 17% of the conductivity.", "Tunnelling isn't calculated again for the mean values without four-phonon scattering, with one isotope of each element and in grains, but is held at 0.50 W/(m K).", "By the fitted force constants, the lowest optical mode at Γ is 76 cm⁻¹, with 74% of its kinetic energy on O (44% on O3 and 15% on O1) and 21% on Ge; and the lowest mode of the waves that double the cell, at q = (0, 0, 1/2), is 54 cm⁻¹, with 41% of its kinetic energy on Ge, 34% on O and 25% on V.", "A separate calculation of its harmonic spectrum, by frozen waves, found no imaginary mode at its own wavevectors."]}, "run_times": {"this_property": ["Drawing of randomly displaced supercells: 3 s on 4 vCPUs (AMD EPYC).", "r²SCAN+U single point, 74 runs (spin-polarised): from 26 s (66 atoms, 2×2×2 k-mesh) to 3.0 min (110 atoms, 2×2×2 k-mesh) on 16 vCPUs (AMD EPYC), summing to 98 min.", "PBEsol+U single point, 4 runs (22 atoms, spin-polarised): from 18 s (24 k-points, light settings) to 37 s (45 k-points) on 4 vCPUs (AMD EPYC), summing to 1.8 min.", "PBEsol+U single point (22 atoms, 144 k-points, spin-polarised): 29 s on 16 vCPUs (AMD EPYC).", "PBEsol+U search for the lowest filling of the orbitals, 2 runs (22 atoms, 9 k-points, spin-polarised, light settings): 14 to 40 s each on 4 vCPUs (AMD EPYC).", "PBEsol+U relaxation (22 atoms, 45 k-points, spin-polarised, 7 steps): 28 s on 16 vCPUs (AMD EPYC).", "PBEsol+U single point with band energies, 2 runs (22 atoms, 144 k-points, spin-polarised): 30 s (bands at 33 k-points) and 43 s (bands at 92 k-points) on 16 vCPUs (AMD EPYC).", "PBEsol+U DFPT permittivity and Born charges with their ground state (22 atoms, 48 k-points, 4×4×4 k-mesh for the field's response in a reduced basis, spin-polarised): 4.5 min on 16 vCPUs (AMD EPYC).", "phono3py and FourPhonon, phonon Boltzmann transport with three-phonon scattering and randomly sampled four-phonon processes, after a fit of force constants to given forces (22 atoms, 250 three-phonon q-points): 5.3 min on 16 vCPUs (AMD EPYC).", "Together these used 30 vCPU-hours."]}}